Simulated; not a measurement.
{"formula": "C12H16FNO4", "space_group": "P-1", "property": "relaxed structure and formation energy", "method": {"name": "r²SCAN+rVV10", "program": "dft", "known_error": "On molecular and organic crystals with hydrogen in our tests, none with a Hubbard U, it put 14 formation energies 0.1 eV per atom below their measured enthalpies, and made volumes 5% too small, on average. Its competing phases and elements may have used any of our builds. Put on one zero, their energies agreed within 0.13 meV per atom in nine of ten, but about one magnetic run in fifty ended in another state."}, "notes": ["The hull is built from a list of measured and predicted phases of these elements, in the same method. Most of those were relaxed by a learned potential and then loosely by DFT, which in a few left the potential's cell as it was.", "The formation energy leaves out zero-point energy, which matters with so much hydrogen, and in our tests those of compounds rich in N–H bonds lay 0.06 to 0.19 eV per atom below their measured enthalpies.", "The cohesive energy is relative to free atoms, and not to free molecules.", "An organic compound can lie far above the hull and still keep, since its bonds change only over high barriers.", "The groups are judged by their atoms' distances, and leave out bonds to metals.", "A label such as C1 counts that element's sites, in the structure's order.", "The formation energy is relative to graphite, H₂ molecules, O₂ molecules, N₂ molecules and F₂ molecules.", "Our list of phases has no other structure of this formula, so none was compared.", "In a crystal of molecules, the gap in r²SCAN+rVV10 was typically 35 to 45% narrower than by G₀W₀ in our tests."], "values": {"formation_energy_eV_per_atom": -0.361, "energy_above_hull_meV_per_atom": 223, "cohesive_energy_eV_per_atom": 4.68, "band_gap_eV": 3.81, "gap_is_direct": true, "least_direct_gap_eV": 3.81, "density_g_per_cm3": 1.5, "volume_Å3_per_atom": 8.38, "magnetic_order": "none", "covalent_groups_of_non_metals_per_formula_unit": {"C4H10NO": 1, "C8H6FO3": 1}, "dimensions_of_bonding": 0, "is_polar": false, "nearest_neighbours_Å": {"H–N": 1.05, "C–H": 1.08, "C–O": 1.25, "C–F": 1.36}, "neighbours": {"C1 and C4": "2 H at 1.09 Å (110° apart), 1 N at 1.48 Å and 1 C at 1.51 to 1.52 Å (N–C–C 109 to 110°)", "C2": "1 O at 1.36 Å and 2 C at 1.39 and 1.40 Å", "C3, C6, C7 and C10": "1 H at 1.08 Å and 2 C at 1.38 to 1.40 Å (C–C–C 118 to 121°)", "C5, C8 and C9": "2 H at 1.09 to 1.10 Å (109° apart), 1 O at 1.42 to 1.43 Å and 1 C at 1.51 to 1.52 Å (O–C–C 110 to 111°)", "C11": "1 F at 1.36 Å and 2 C at 1.38 Å", "C12": "2 O at 1.25 and 1.26 Å (125° apart) and 1 C at 1.52 Å", "H1, H3, H4, H5, H6, H7, H8, H10, H11, H12, H13, H14, H15 and H16": "1 C at 1.08 to 1.10 Å", "H2 and H9": "1 N at 1.05 to 1.06 Å, facing 1 O at 1.62 to 1.69 Å (N–H···O 171 to 172°)", "O1 and O2": "2 C at 1.36 to 1.43 Å (110 to 118° apart)", "O3 and O4": "1 C at 1.25 to 1.26 Å", "N": "2 H at 1.05 and 1.06 Å (107° apart) and 2 C at 1.48 Å (C–N–C 111°)", "F": "1 C at 1.36 Å"}, "lowest_mixture_of_other_formulas": [{"formula": "H2O", "space_group": "R-3", "share_of_atoms": 0.353, "formation_energy_eV_per_atom": -1.067, "structure_is_from": "the Materials Project"}, {"formula": "C", "share_of_atoms": 0.324}, {"formula": "NH4F", "space_group": "P-43m", "share_of_atoms": 0.176, "formation_energy_eV_per_atom": -0.962, "structure_is_from": "our own calculations"}, {"formula": "CH4", "space_group": "I-43m", "share_of_atoms": 0.147, "formation_energy_eV_per_atom": -0.258, "structure_is_from": "the Materials Project"}], "energy_above_that_mixture_meV_per_atom": 223}, "structure": {"cell": {"a": 5.599, "b": 10.015, "c": 10.307, "alpha": 89.82, "beta": 84.3, "gamma": 82.34}, "sites": [["C", "2i", 0.0024, 0.2743, 0.2304], ["C", "2i", 0.0178, 0.6656, 0.3575], ["C", "2i", 0.037, 0.7, 0.226], ["C", "2i", 0.0727, 0.0285, 0.2249], ["C", "2i", 0.1764, 0.2718, 0.1075], ["C", "2i", 0.1996, 0.5749, 0.4052], ["C", "2i", 0.2418, 0.6476, 0.1445], ["C", "2i", 0.2407, 0.036, 0.1021], ["C", "2i", 0.3574, 0.1918, 0.5963], ["C", "2i", 0.3999, 0.5198, 0.3239], ["C", "2i", 0.4193, 0.5592, 0.1949], ["C", "2i", 0.4447, 0.8435, 0.5154], ["H", "2i", 0.0164, 0.3618, 0.2905], ["H", "2i", 0.054, 0.8582, 0.6106], ["H", "2i", 0.1126, 0.976, 0.7982], ["H", "2i", 0.1016, 0.2318, 0.815], ["H", "2i", 0.1265, 0.3588, 0.0473], ["H", "2i", 0.1327, 0.9423, 0.2839], ["H", "2i", 0.1842, 0.7243, 0.792], ["H", "2i", 0.1802, 0.5465, 0.5066], ["H", "2i", 0.2397, 0.1567, 0.3383], ["H", "2i", 0.2325, 0.9499, 0.0389], ["H", "2i", 0.2619, 0.6752, 0.0428], ["H", "2i", 0.2869, 0.0986, 0.6274], ["H", "2i", 0.3613, 0.2749, 0.1336], ["H", "2i", 0.4278, 0.0345, 0.1266], ["H", "2i", 0.438, 0.2333, 0.677], ["H", "2i", 0.4635, 0.5542, 0.6406], ["O", "2i", 0.1691, 0.2865, 0.5535], ["O", "2i", 0.1717, 0.1544, 0.0302], ["O", "2i", 0.2441, 0.896, 0.4821], ["O", "2i", 0.4903, 0.8208, 0.6313], ["N", "2i", 0.0676, 0.1508, 0.306], ["F", "2i", 0.3803, 0.4913, 0.8837]], "relaxed_in": "r²SCAN+rVV10", "before_relaxation": {"source": "a measured one from the Crystallography Open Database", "space_group": "P-1", "cell": {"a": 5.8, "b": 10.261, "c": 10.484, "alpha": 88.39, "beta": 82.79, "gamma": 80.33}, "sites": [["C", "2i", 0.0102, 0.271, 0.2367], ["C", "2i", 0.0169, 0.6678, 0.3572], ["C", "2i", 0.0357, 0.6998, 0.2279], ["C", "2i", 0.0786, 0.0302, 0.2302], ["C", "2i", 0.1756, 0.2681, 0.1137], ["C", "2i", 0.1948, 0.5791, 0.4051], ["C", "2i", 0.2372, 0.6465, 0.147], ["C", "2i", 0.2386, 0.038, 0.1079], ["C", "2i", 0.3592, 0.1929, 0.5957], ["C", "2i", 0.3925, 0.524, 0.3247], ["C", "2i", 0.4096, 0.5602, 0.1981], ["C", "2i", 0.4486, 0.8429, 0.5165], ["H", "2i", 0.0225, 0.3482, 0.2886], ["H", "2i", 0.041, 0.861, 0.6143], ["H", "2i", 0.0822, 0.9744, 0.7897], ["H", "2i", 0.0881, 0.2422, 0.8058], ["H", "2i", 0.1312, 0.3497, 0.0635], ["H", "2i", 0.135, 0.9488, 0.278], ["H", "2i", 0.1542, 0.7204, 0.7831], ["H", "2i", 0.1803, 0.5561, 0.4938], ["H", "2i", 0.217, 0.145, 0.342], ["H", "2i", 0.2365, 0.9606, 0.054], ["H", "2i", 0.2546, 0.6696, 0.0583], ["H", "2i", 0.3019, 0.1119, 0.6308], ["H", "2i", 0.3381, 0.2664, 0.1343], ["H", "2i", 0.4018, 0.0349, 0.1278], ["H", "2i", 0.4238, 0.2337, 0.6649], ["H", "2i", 0.4865, 0.5374, 0.6432], ["O", "2i", 0.1683, 0.2835, 0.5528], ["O", "2i", 0.17, 0.1558, 0.0379], ["O", "2i", 0.2507, 0.8891, 0.4845], ["O", "2i", 0.4961, 0.8259, 0.6296], ["N", "2i", 0.0718, 0.147, 0.3108], ["F", "2i", 0.391, 0.491, 0.8806]]}}, "measured": ["Measured at 200 K: a = 5.800 Å, b = 10.261 Å, c = 10.484 Å, α = 88.39°, β = 82.79° and γ = 80.33° (Smith and Lynch, Acta Crystallographica E, 2015; COD 2241253). The relaxed volume is 6.6% smaller. In the measured cell, the relaxed fractional coordinates put every atom but H within 0.09 Å of its measured place, and every H within 0.22 Å. A measured place of H is often rough, above all where it was found with X-rays, which hardly see H and put it too near the atom that it is bonded to."], "notes_on_the_results": {"notes": ["DFT reaches this structure both by itself and after a learned potential has taken the relaxation's first steps. No distortion of lower symmetry was looked for, except any that an order of spins or orbitals brings, so the crystal may be unstable against one.", "Its volume ends 7% smaller than in the measured structure from which it began. The calculation leaves out thermal and zero-point expansion.", "The strongest bonds, judged by their lengths, form separate C₈H₆O₃F and C₄H₁₀ON groups, and the shortest contact between those is H–O at 1.62 Å. Between atoms other than H it is O–N at 2.67 Å.", "The NH₄F in the mixture lies 11 meV per atom below a measured form, which is in space group P6_3mc (COD 2107259).", "No moments survive from a start with parallel spins.", "The band gap is direct, at the zone-boundary point k = (0.5, 0.5, 0.5). Here k is in the reciprocal axes of the conventional cell."]}, "run_times": {"relaxation_and_ground_state": ["The learned potential PET-MAD, first guess at the structure, which DFT may not use (68 atoms): 44 s on 4 vCPUs (Intel Xeon).", "r²SCAN+rVV10 single point, 2 runs (68 atoms, 16 k-points, spin-polarised): 14 to 16 s each on 16 vCPUs.", "r²SCAN+rVV10 relaxation, 4 runs (68 atoms): from 9 s (16 k-points, 2 steps) to 26 s (16 k-points, 14 steps) on 16 vCPUs (AMD EPYC), summing to 76 s.", "r²SCAN+rVV10 single point with band energies, 3 runs (68 atoms, 16 k-points): from 9 s (bands at 15 k-points) to 24 s (bands at 75 k-points) on 16 vCPUs (AMD EPYC), summing to 47 s.", "Together these used 44 vCPU-minutes."]}}